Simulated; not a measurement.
{"formula": "PdAu2Ga6", "space_group": "Immm", "property": "optical response and colour of a metal", "method": {"name": "r²SCAN", "program": "dft", "known_error": "In our tests on 21 metals, its reflectance near 633 nm missed the measured one by 4 percentage points in the median, but by 19 to 28 in copper, TiN and AuAl₂, and in an earlier test by 38 in VN."}, "notes": ["The spectrum is that of independent particles, without local fields or spin–orbit coupling. The free electrons' damping isn't calculated, but taken as 0.1 eV. The transitions between bands are smeared by 0.1 eV, and their lifetimes, which would smooth peaks and dips, are left out.", "A reflectance is a flat surface's at normal incidence, and the colour is that of its mirror reflection in daylight. They and ε are means over polarisations. The film is free-standing and has that mean ε, and the sunlight is AM1.5G. The sphere is far smaller than the wavelength, and a value for a range is a mean over photon energy. The dip is the lowest clear local minimum from 390 to 750 nm, and its place is only rough.", "r²SCAN puts the filled d bands of Au too high, so any transitions from them begin too low, in a true metal by some tenths of an eV.", "The lowest plasmon is taken as the first energy at which ε₁ rises through zero with an ε₂ under 2, or under 5 if that zero is sharp. The strongest peak of energy loss can lie far higher. Over 8 eV ε₁ often grazes zero, so the plasmon can be many eV wide, and another zero could have counted. Its energy hasn't been tested against measurement."], "values": {"unscreened_plasma_energy_of_free_electrons_eV": 7.51, "least_unscreened_plasma_energy_over_polarisations_eV": 7.42, "polarisation_of_plasmon_and_onset": "none, as they are those of the mean ε", "lowest_plasmon_eV": 14.65, "interband_onset_eV": null, "reflectance_percent": {"450 nm": 68, "550 nm": 55, "633 nm": 62, "650 nm": 65}, "permittivity_at_633_nm": {"ε1": -8.3, "ε2": 15}, "dip_in_reflectance": {"wavelength_nm": 550, "reflectance_percent": 55}, "interband_ε2": {"0.5 eV": 46, "0.75 eV": 38, "1 eV": 29, "1.25 eV": 20, "1.5 eV": 16, "2 eV": 15, "3 eV": 14, "5 eV": 3.8}, "plasmonic_quality_−ε1/ε2_at_633_nm": 0.55, "colour_CIELAB": {"L*": 80, "a*": 7, "b*": -9, "C*": 11}, "sunlight_absorbed_by_an_opaque_piece_percent": 26, "daylight_through_a_10_nm_film_percent": 24, "width_of_hyperbolic_range_eV": 0.0, "absorption_of_a_small_sphere_in_water_um2_per_um3": {"400 to 700 nm": 12, "700 to 1350 nm": 3.3}, "mean_interband_ε2_from_800_to_2500_nm": 29}, "structure": {"cell": {"a": 4.261, "b": 6.058, "c": 12.808}, "sites": [["Pd", "2a", 0, 0, 0], ["Au", "4i", 0, 0, 0.3338], ["Ga", "4h", 0, 0.2615, 0.5], ["Ga", "8l", 0, 0.244, 0.1624]], "relaxed_in": "r²SCAN", "starting_structure": "a guess, made by putting other elements into another crystal's structure, and relaxing or resizing it with learned potentials"}, "ground_state": {"method": "r²SCAN", "program": "dft", "energy_above_hull_meV_per_atom": 0, "magnetic_order": "none"}, "notes_on_the_results": {"notes": ["The free electrons' plasma energy is 7.51 eV (7.7 along a, 7.5 along b and 7.4 along c). With the transitions between bands, the lowest plasmon lies at 14.65 eV, where the mean ε₁ rises through zero and ε₂, with the free electrons' part, is 0.75.", "Up to 8 eV, the mean ε₂ of the transitions between bands has local peaks of 24 at 2.6 eV and 4.6 at 5.7 eV. It is already over 1 at 0.3 eV, the lowest energy that is looked at, so no onset is given. A clear window, in which it stays under 1 just above the plasmon, is looked for only where the plasmon lies under 5 eV.", "Between 0.5 and 5 eV, a small sphere of it in water absorbs with its most prominent peak at 4.67 eV, where its cross-section for each volume is 130 μm² per μm³ and ε is −3.2 + 3.7i for the polarisation that absorbs most. The sphere's plasmon needs ε₁ near −3.5 and a small ε₂."]}, "run_times": {"this_property": ["r²SCAN single point with independent-particle optics (9 atoms, 360 k-points, 54 empty bands, k·p interpolation between the k-points): 35 min on 4 vCPUs (AMD EPYC)."]}}